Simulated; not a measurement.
{"formula": "Ce3AmO8", "space_group": "R-3m", "property": "band gap", "method": {"name": "HSE06, without phonons or spin–orbit coupling", "program": "our DFT code", "known_error": "We have no test on such magnets, and in our tests on four magnetic dioxides of actinides HSE06 missed the measured gap by 0.3 eV on average."}, "notes": ["The least direct gap is taken within one spin.", "With americium this gap may depend on the code: in our one test, of its diiodide, VASP's was 0.4 eV narrower than our DFT code's.", "HSE06's band edges were sought on its k-mesh, at points where the ground state's bands lie at or near their edges, and where its own levels pointed to a narrower gap. So a place that symmetry doesn't fix is usually taken from those bands, and is only rough.", "HSE06 with spin–orbit coupling isn't set up here for magnets.", "Spin–orbit coupling, which is left out, splits a partly filled f shell, and may change this gap markedly.", "Coordinates of k are in the reciprocal axes of the conventional cell.", "The remaining notes are on the crystal's structure and ground state.", "Nearly all the compounds of Am from which the hull is built are copies of like elements' compounds, so a missing competing phase is likelier than usual.", "r²SCAN leaves the 4f electron of trivalent Ce at the Fermi level, which can make an insulator a metal. A partly filled 4f shell has several states in r²SCAN, and a calculation can end in one that is up to 0.1 eV per atom above the lowest.", "A partly filled 5f shell has several states in r²SCAN, and a calculation can end in one that is up to 0.1 eV per atom above the lowest, with another gap and another ranking of the magnetic orders. In our tests against measurement, r²SCAN bound trivalent americium too weakly, by about 0.8 eV for each Am atom, and tetravalent by 0.4. So it can make americium divalent where it really isn't.", "The ground state's moments on americium are the spins alone, without the orbital moments that spin–orbit coupling brings. In trivalent americium, the usual kind, the orbital moment cancels the spin, so americium may really have no moment.", "r²SCAN can give a metal moments that are too large, or that the real one lacks, and can choose the wrong order."], "caution": "Some of these results are doubtful; see the notes after them.", "values": {"band_gap_eV": 1.39, "gap_type": "indirect", "valence_top_at": "Γ", "conduction_bottom_at": "near k = (0.43, 0.14, 0.5)", "least_direct_gap_eV": 1.97, "least_direct_gap_at": "Γ", "band_gap_with_spin_orbit_eV": null}, "structure": {"cell": {"a": 3.816, "c": 37.956}, "sites": [["Ce", "3a", 0, 0, 0], ["Ce", "6c", 0, 0, 0.2499], ["Am", "3b", 0, 0, 0.5], ["O", "6c", 0, 0, 0.0625], ["O", "6c", 0, 0, 0.1867], ["O", "6c", 0, 0, 0.3124], ["O", "6c", 0, 0, 0.4378]], "relaxed_in": "r²SCAN", "starting_structure": "a guess, made by putting other elements into another crystal's structure, with its cell estimated from like compounds, by learned potentials and a fit to DFT's volumes"}, "ground_state": {"method": "r²SCAN", "program": "our DFT code", "energy_above_hull_meV_per_atom": 9, "band_gap_eV": 0.0, "band_gap_with_spin_orbit_eV": 0.0, "magnetic_order": "ferromagnetic", "kind_of_order_is_decided_in_this_method": false}, "notes_on_the_results": {"notes": ["Both edges belong to the majority spin.", "HSE06's state is the lower of two that were found with the d or f orbitals filled differently, by 30 meV per atom.", "The structure was relaxed as a metal's, since r²SCAN leaves it no gap.", "The remaining notes are on the crystal's structure and ground state.", "The magnetic order is undecided, since the lowest states are too close to rank with confidence.", "r²SCAN puts the filled 5f levels of americium too high and the empty ones too low, which can close a gap, and then makes its magnetic order unreliable. Such salts are usually insulators, so the real crystal may well have a gap."]}, "run_times": {"this_property": ["Our DFT code, HSE06 single point with band energies, 2 runs (12 atoms, 98 k-points, bands at 5 k-points, spin-polarised): 4.0 to 4.9 min each on 16 vCPUs (Intel Xeon).", "Our DFT code, PBEsol+U single point, 4 runs (12 atoms, 16 k-points, spin-polarised): 12 to 22 s each on 4 vCPUs (Intel Xeon), summing to 69 s.", "Our DFT code, PBEsol+U search for the lowest filling of the orbitals (12 atoms, 16 k-points, spin-polarised, light settings): 55 s on 4 vCPUs (Intel Xeon).", "Together these used 2.5 vCPU-hours."]}}